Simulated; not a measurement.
{"material": "amorphous SiO₂/largely crystalline HfO₂ with an oxide layer of 50% Al and 50% Ga", "family": "dipole layers between amorphous silica and largely crystalline hafnia", "design": {"dopant": "Ga", "codopant": "Al", "share": 50}, "added_cations_1e14_per_cm2": {"Al": 3.63, "Ga": 3.63}, "method": "Learned potentials made this structure. NEP89 quenched the two films, and PET-MAD relaxed them, and then, with every mass set to 25 u, melted the middle of the stack at 5000 K, held it at 3200 K for 4.5 ps, cooled it to 1400 K in 9 ps and then to 100 K, and relaxed it. r²SCAN at 500 eV (PAW, Γ point, dipole correction) then relaxed it for up to 12 steps, towards 0.12 eV/Å. Atoms tagged 0 stayed where the potentials put them, and those tagged 2 moved as one body. The undoped stacks' and crystalline oxides' values were calculated beforehand in the DFT code, with the same PAW files. A threshold shift is the vacuum step of a blank, which is the same stack with a layer of HfO₂, less this stack's.", "check_against_measurements": "This method missed its check: for six elements, differences between mean shifts were 0.32 V off, where 0.25 was allowed and predicting no change gives 0.44. That supports a large change's direction, and not its size. The other quantities are unchecked. Measured with Al alone, in other stacks: +40 mV for each 10¹⁴/cm² (Suarez-Segovia et al., IEEE Electron Device Letters), and +0.12 V for 0.56 nm of its oxide (Zheng et al., IEEE Transactions on Electron Devices, 2022). No measured shift was compared for Ga.", "limits": "There is no silicon channel, gate metal or fixed charge, and the layer was put at the interface by hand. The potentials have no explicit long-range electrostatics. PET-MAD's energies favour large dipoles more than r²SCAN's do, so it probably exaggerates differences between layers. The slab's free faces can set its gap. The melt's height is fixed by an assumed volume for each oxide, which the added thickness mostly repeats.", "note": "This is one small glass. Its step scatters from glass to glass by 0.6 to 1.2 V, depending on the layer, so only the mean of many is a prediction. A state's shares are as the DFT code divides it among the atoms, and another division would give other shares.", "zero_of_the_shifts": "The blank only adds HfO₂ to HfO₂, which should shift nothing, yet its vacuum step lies 0.26 ± 0.05 V from that of the stack with no layer, for an unknown cause. So the zero of these shifts is unsure by about that much, and those from the blank were mostly more negative than the measured ones.", "threshold_shift_of_all_cells_V": {"mean": 0.173, "standard_error": 0.076, "cells": 128, "mean_from_the_stack_with_no_layer": 0.437}, "r2SCAN": {"vacuum_step_hafnia_less_silica_eV": -2.029, "slab_gap_eV": 4.046, "highest_filled_state_shares": {"O": 0.96, "Si": 0.02, "Hf": 0.01, "Ga": 0.01, "Al": 0.01}, "lowest_empty_state_shares": {"O": 0.4, "Si": 0.0, "Hf": 0.6, "Ga": 0.0, "Al": 0.0}, "threshold_shift_V": 1.079, "largest_force_left_eV_per_angstrom": 0.047, "dopants": {"Al": {"effective_coordination_number": 4.32, "oxygen_bond_angstrom": 1.807, "share_of_its_oxygens_on_Si": 0.21, "share_of_its_oxygens_on_Hf": 0.79}, "Ga": {"effective_coordination_number": 4.11, "oxygen_bond_angstrom": 1.861, "share_of_its_oxygens_on_Si": 0.46, "share_of_its_oxygens_on_Hf": 0.46}}, "Si_O_Si_bridges": 40, "oxygens_on_one_Si": 16, "O_O_bonds": 0}, "structure_from_the_learned_potentials": {"cell_angstrom": [10.5, 10.5, 28.0], "elements": "O O O O Si O O Si O O O Si O O Si O O Si O O O O O O O O O O Si O Si O Si O O Si O Si O O O O Si O Si O O Si O O Si Si Si O O Si O O O O O Si Si O Si Si O Si Si Si O O O O O O O O O O Hf Hf Hf Hf Hf O Hf O O Hf Hf O O O O O O O O Hf O O O Hf Hf O Hf O O Hf Hf O Hf O O Hf O O O O O O Hf O O Hf Hf Hf O O Hf Hf Hf O Hf O O O O O O O O O O Ga Al O Al O O Ga O O O Al O Ga Ga Al O O O O", "tags": "01000010101100001000110010110110011101110110101010101000111111100011011021212121222121112212122222112212122111122221211112211211211122221111122111111111111111111111", "positions_angstrom": [[1.927, 1.31, 7.649], [8.984, 1.209, 16.209], [3.949, 4.829, 5.878], [0.362, 1.265, 5.528], [1.901, 1.433, 6.016], [4.692, 8.739, 5.394], [0.365, 9.024, 14.7], [2.369, 4.428, 6.008], [0.499, 2.158, 13.94], [0.579, 6.617, 7.452], [8.492, 6.066, 11.636], [5.035, 0.987, 16.08], [9.398, 4.539, 7.229], [5.057, 4.369, 8.078], [8.849, 8.543, 6.073], [2.846, 0.21, 5.502], [9.99, 0.507, 11.922], [0.757, 1.27, 8.765], [10.086, 7.746, 5.352], [2.122, 8.178, 5.873], [8.51, 1.939, 13.72], [4.042, 4.559, 16.927], [7.41, 8.107, 5.441], [7.438, 3.297, 8.454], [5.082, 2.85, 9.98], [5.612, 6.641, 6.687], [4.655, 8.04, 9.696], [9.695, 8.735, 10.251], [5.364, 5.053, 6.648], [0.076, 4.965, 9.596], [5.318, 2.255, 11.484], [6.166, 9.104, 7.512], [8.04, 3.655, 6.977], [9.848, 3.181, 11.71], [6.56, 5.06, 10.172], [8.498, 8.661, 9.167], [9.86, 1.13, 7.961], [9.861, 1.917, 12.744], [6.815, 1.583, 11.165], [0.826, 2.565, 9.663], [2.357, 2.89, 5.454], [7.868, 10.165, 9.346], [9.115, 6.365, 13.084], [6.804, 4.389, 6.166], [0.484, 3.765, 10.655], [1.598, 4.3, 7.463], [3.669, 8.496, 12.27], [5.981, 8.136, 6.204], [6.734, 9.578, 11.614], [1.528, 5.65, 5.253], [6.725, 0.13, 10.413], [9.491, 1.085, 6.374], [6.075, 3.851, 9.205], [8.904, 10.156, 5.922], [3.611, 9.394, 7.7], [0.962, 7.053, 5.934], [1.76, 4.088, 11.567], [7.506, 7.464, 9.64], [8.32, 7.749, 13.595], [0.981, 0.025, 9.77], [7.963, 9.982, 14.45], [7.955, 1.027, 14.952], [4.461, 7.498, 11.225], [8.875, 8.168, 7.648], [4.966, 9.235, 8.591], [0.256, 5.11, 7.967], [6.011, 7.095, 11.799], [7.153, 6.405, 10.795], [3.306, 9.262, 6.1], [0.183, 9.807, 10.981], [5.361, 0.01, 9.51], [8.444, 2.309, 6.154], [2.827, 6.578, 22.685], [3.345, 7.906, 18.607], [2.823, 1.329, 22.688], [4.716, 1.823, 17.402], [6.325, 9.018, 22.744], [9.923, 0.282, 19.11], [4.572, 1.369, 20.734], [9.0, 4.084, 16.575], [9.825, 5.207, 21.214], [4.575, 2.622, 22.318], [1.076, 7.871, 22.315], [10.383, 2.734, 15.935], [8.074, 7.871, 22.315], [1.187, 9.527, 17.429], [1.171, 4.421, 18.348], [9.734, 7.998, 19.077], [8.074, 1.371, 20.733], [1.075, 2.621, 22.316], [1.246, 0.958, 18.421], [2.826, 9.019, 22.747], [2.88, 5.913, 14.162], [1.076, 4.093, 20.927], [1.071, 1.37, 20.732], [2.825, 3.77, 22.745], [9.824, 6.575, 22.686], [8.072, 6.621, 20.731], [1.34, 4.152, 16.285], [1.73, 7.917, 13.448], [6.323, 6.578, 22.685], [9.825, 3.767, 22.739], [0.192, 6.641, 13.218], [2.827, 10.457, 21.219], [1.155, 7.91, 18.72], [6.325, 1.329, 22.688], [6.325, 5.208, 21.214], [5.972, 4.805, 19.055], [9.814, 4.884, 19.136], [8.026, 7.818, 18.184], [4.311, 3.341, 18.581], [8.074, 9.344, 20.928], [6.325, 10.458, 21.218], [9.826, 9.015, 22.739], [6.326, 3.769, 22.742], [8.103, 0.731, 18.385], [4.573, 6.619, 20.728], [7.916, 9.555, 17.307], [6.001, 7.888, 18.768], [9.073, 7.425, 16.323], [7.45, 5.944, 17.387], [4.575, 4.092, 20.928], [4.574, 7.87, 22.316], [4.854, 9.904, 16.655], [2.93, 0.002, 19.144], [8.075, 2.622, 22.316], [4.658, 9.493, 18.672], [7.989, 4.3, 18.461], [4.575, 9.342, 20.929], [1.529, 1.163, 16.103], [3.331, 4.598, 12.59], [4.659, 6.394, 18.194], [9.826, 10.457, 21.216], [1.079, 9.344, 20.929], [2.825, 5.207, 21.215], [8.074, 4.094, 20.926], [6.324, 0.048, 19.153], [6.501, 1.366, 15.515], [7.336, 2.526, 18.178], [1.158, 6.325, 17.688], [0.068, 2.576, 17.936], [9.825, 1.325, 22.688], [1.074, 6.618, 20.731], [2.232, 0.024, 13.722], [2.787, 8.561, 15.236], [6.876, 8.851, 13.195], [2.347, 1.67, 14.437], [2.894, 3.359, 14.287], [1.594, 9.836, 15.687], [1.093, 8.874, 11.887], [4.05, 1.109, 14.853], [8.554, 5.717, 15.869], [5.319, 9.144, 14.121], [8.643, 5.247, 14.149], [3.639, 6.133, 11.343], [4.499, 8.477, 15.548], [4.942, 7.066, 16.38], [9.144, 8.701, 15.063], [3.975, 10.217, 13.107], [2.881, 4.663, 15.503], [2.444, 2.7, 18.693], [5.038, 3.541, 12.428], [4.364, 1.049, 11.964], [3.043, 5.111, 19.132]]}, "structure_after_r2SCAN": {"cell_angstrom": [10.5, 10.5, 28.0], "elements": "O O O O Si O O Si O O O Si O O Si O O Si O O O O O O O O O O Si O Si O Si O O Si O Si O O O O Si O Si O O Si O O Si Si Si O O Si O O O O O Si Si O Si Si O Si Si Si O O O O O O O O O O Hf Hf Hf Hf Hf O Hf O O Hf Hf O O O O O O O O Hf O O O Hf Hf O Hf O O Hf Hf O Hf O O Hf O O O O O O Hf O O Hf Hf Hf O O Hf Hf Hf O Hf O O O O O O O O O O Ga Al O Al O O Ga O O O Al O Ga Ga Al O O O O", "tags": "01000010101100001000110010110110011101110110101010101000111111100011011021212121222121112212122222112212122111122221211112211211211122221111122111111111111111111111", "positions_angstrom": [[1.927, 1.31, 7.649], [9.25, 1.088, 16.061], [3.949, 4.829, 5.878], [0.362, 1.265, 5.528], [1.901, 1.433, 6.016], [4.692, 8.739, 5.394], [0.499, 8.899, 14.617], [2.369, 4.428, 6.008], [0.734, 2.13, 13.782], [0.579, 6.617, 7.452], [8.54, 6.1, 11.542], [5.276, 0.853, 15.927], [9.398, 4.539, 7.229], [5.057, 4.369, 8.078], [8.849, 8.543, 6.073], [2.846, 0.21, 5.502], [10.097, 0.499, 11.867], [0.757, 1.27, 8.765], [10.086, 7.746, 5.352], [2.122, 8.178, 5.873], [8.729, 1.976, 13.676], [4.354, 4.411, 16.696], [7.41, 8.107, 5.441], [7.438, 3.297, 8.454], [5.125, 2.789, 9.938], [5.612, 6.641, 6.687], [4.688, 8.008, 9.643], [9.704, 8.723, 10.252], [5.364, 5.053, 6.648], [0.111, 4.989, 9.595], [5.388, 2.214, 11.442], [6.166, 9.104, 7.512], [8.04, 3.655, 6.977], [9.926, 3.212, 11.675], [6.567, 5.043, 10.148], [8.515, 8.654, 9.155], [9.86, 1.13, 7.961], [10.031, 1.92, 12.651], [6.871, 1.524, 11.163], [0.844, 2.568, 9.64], [2.357, 2.89, 5.454], [7.909, 10.172, 9.277], [9.171, 6.296, 13.0], [6.804, 4.389, 6.166], [0.55, 3.784, 10.616], [1.598, 4.3, 7.463], [3.72, 8.439, 12.19], [5.981, 8.136, 6.204], [6.866, 9.502, 11.531], [1.528, 5.65, 5.253], [6.789, 0.094, 10.372], [9.491, 1.085, 6.374], [6.081, 3.839, 9.186], [8.904, 10.156, 5.922], [3.611, 9.394, 7.7], [0.962, 7.053, 5.934], [1.859, 4.048, 11.495], [7.505, 7.462, 9.59], [8.401, 7.625, 13.667], [1.018, -0.002, 9.726], [8.239, 9.949, 14.247], [8.197, 0.958, 14.809], [4.514, 7.45, 11.156], [8.875, 8.168, 7.648], [4.966, 9.235, 8.591], [0.256, 5.11, 7.967], [6.038, 7.05, 11.747], [7.176, 6.392, 10.738], [3.306, 9.262, 6.1], [0.248, 9.767, 10.942], [5.385, -0.016, 9.534], [8.444, 2.309, 6.154], [3.182, 6.449, 22.436], [3.728, 7.765, 18.344], [3.178, 1.2, 22.438], [5.014, 1.619, 17.305], [6.679, 8.889, 22.494], [10.255, 0.154, 18.862], [4.926, 1.239, 20.484], [9.201, 3.937, 16.367], [10.18, 5.078, 20.964], [4.93, 2.492, 22.068], [1.431, 7.741, 22.066], [10.631, 2.662, 15.76], [8.428, 7.742, 22.066], [1.513, 9.448, 17.186], [1.491, 4.339, 18.152], [10.115, 7.892, 18.884], [8.429, 1.242, 20.483], [1.43, 2.491, 22.067], [1.574, 0.873, 18.172], [3.18, 8.89, 22.498], [3.02, 5.849, 14.024], [1.431, 3.963, 20.678], [1.426, 1.24, 20.482], [3.18, 3.64, 22.496], [10.178, 6.446, 22.436], [8.427, 6.491, 20.481], [1.585, 4.068, 16.114], [1.8, 7.774, 13.341], [6.678, 6.448, 22.436], [10.18, 3.637, 22.489], [0.263, 6.513, 13.092], [3.182, 10.328, 20.969], [1.535, 7.847, 18.467], [6.679, 1.199, 22.438], [6.679, 5.078, 20.965], [6.303, 4.63, 18.842], [10.125, 4.823, 18.887], [8.411, 7.595, 18.017], [4.629, 3.22, 18.374], [8.429, 9.214, 20.678], [6.68, 10.328, 20.968], [10.18, 8.886, 22.489], [6.68, 3.64, 22.493], [8.466, 0.564, 18.088], [4.927, 6.489, 20.479], [8.402, 9.302, 16.942], [6.36, 7.758, 18.493], [9.436, 7.13, 16.205], [7.652, 5.784, 17.221], [4.929, 3.962, 20.679], [4.929, 7.74, 22.066], [5.113, 9.754, 16.436], [3.244, -0.155, 18.908], [8.43, 2.492, 22.067], [4.995, 9.358, 18.444], [8.307, 4.123, 18.258], [4.93, 9.212, 20.679], [1.751, 1.125, 15.949], [3.462, 4.552, 12.453], [5.048, 6.251, 17.906], [10.181, 10.328, 20.966], [1.433, 9.214, 20.68], [3.18, 5.077, 20.966], [8.429, 3.964, 20.677], [6.742, -0.165, 18.875], [6.753, 1.244, 15.411], [7.67, 2.348, 18.012], [1.554, 6.24, 17.483], [0.339, 2.498, 17.772], [10.18, 1.196, 22.439], [1.429, 6.489, 20.482], [2.39, -0.03, 13.69], [2.976, 8.441, 15.046], [7.103, 8.826, 13.125], [2.588, 1.636, 14.303], [3.107, 3.308, 14.142], [1.819, 9.782, 15.422], [1.161, 8.824, 11.835], [4.272, 1.074, 14.741], [8.687, 5.556, 15.66], [5.492, 9.115, 13.949], [8.7, 5.083, 13.954], [3.668, 6.1, 11.225], [4.686, 8.347, 15.318], [5.217, 6.93, 16.087], [9.284, 8.658, 15.194], [4.103, 10.121, 12.984], [3.123, 4.6, 15.347], [2.757, 2.598, 18.468], [5.188, 3.528, 12.357], [4.373, 1.061, 11.937], [3.405, 4.995, 18.9]]}, "run_times": ["melt and quench of 2 cells with the learned potential PET-MAD, 64 runs (164 atoms): 2,013 to 5,082 s each on 4 vCPUs (AMD EPYC, Intel Xeon).", "r²SCAN relaxation, 128 runs (164 atoms): 107 to 628 s each on 16 vCPUs (AMD EPYC, Intel Xeon).", "HSE06 single point, 4 runs (164 atoms): 346 to 918 s each on 16 vCPUs (AMD EPYC, Intel Xeon)."]}